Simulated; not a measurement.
{"material": "Mo(110) on ZrO₂(101) (tetragonal zirconia structure)", "family": "metal films on oxides and halides", "design": {"metal": "Mo(110)", "substrate": "t-ZrO2(101)"}, "interface": "Mo(110) on ZrO₂(101) (tetragonal zirconia structure)", "metal_structure": "bcc", "model": "A clean film on a clean face, at 0 K. It is strained to a common cell with at least six of its atoms to a layer, and never to a smaller one or a multiple of that, even where the two lattices match, so it usually meets the face at many different sites. The work of adhesion is the work to part them, or twice the metal's surface energy if that is less. The contact angle follows from it by the Young–Dupré equation.", "method": "r²SCAN+rVV10 with PAW at 450 eV, in the DFT code. The learned potential PET-MAD searched for the face's reconstruction and the film's placing, and DFT relaxed the lowest that it found, with the ceramic's lower half held and the film's outer layers rigid. There is no dipole correction. Each material's crystal and surface energy, and an insulator's band edges, were calculated once beforehand, and aren't among this design's timed runs.", "check_against_measurements": {"summary": "The work of adhesion was compared with published wetting, mostly read at second hand (Harding 1970, Ogino 1973, Li 1992, Gladkikh 2015, and others). Nearly all is of liquid drops, whose works were divided by 0.78, the median ratio of the liquids' measured tensions to the calculated surface energies. On 46 pairs, changes were 0.73 J/m² off, against 0.84 for predicting none, but changes of substrate alone were no better than predicting none, and Fe, Co and Ni on silica came out about 1 J/m² too low. So the least change is supported only for a change of metal. A single contact angle, fitted to all pairs, does better, at 0.60. Pairs that reacted in the laboratory were left out, though some are allowed here, such as Ti on MgO. The angle was not scored, and the height and the barrier are unchecked. Three pairs that were found later, on Y₂O₃ and BaTiO₃, were missed by 0.4 to 0.6 J/m², and leave those figures nearly as they are. Only 16 of the listed crystals were compared, so the rest are unchecked, as are films of Sb, Bi and compounds.", "properties": {"work of adhesion": {"bar": "missed, with an error in a change of 0.73 J/m² where at most 0.45 was allowed, and 73% of signs right where 80% were needed", "least_change_taken_as_resolved": "0.8 J/m²"}}, "failed": {"a work of adhesion's change between two substrates": "an error in a change of 0.68 J/m², against a bar of 0.45 and 0.60 for predicting no change"}}, "work_of_adhesion_J_per_m2": 1.84, "work_to_part_J_per_m2": 1.84, "work_to_part_before_sides_relax_J_per_m2": 2.62, "work_to_part_by_PET_MAD_J_per_m2": 1.42, "given_back_as_sides_relax_J_per_m2": {"film": 0.19, "ceramic": 0.59}, "contact_angle_degrees": 117, "metal_surface_energy_J_per_m2": 3.37, "ceramic_surface_energy_mean_of_both_faces_J_per_m2": 1.48, "first_layer_above_highest_ceramic_atom_angstrom": 1.51, "first_layer_to_nearest_ceramic_atom": {"Mo–O": {"least_angstrom": 2.12, "mean_angstrom": 2.34, "film_atoms": 10, "film_atoms_near_the_least": 9, "near_means_within_angstrom": 0.35}, "Mo–Zr": {"least_angstrom": 2.89, "mean_angstrom": 3.12, "film_atoms": 10, "film_atoms_near_the_least": 8, "near_means_within_angstrom": 0.35}}, "in_the_top_angstrom_of_a_cell_of_the_bare_face": "2 O and 2 Zr", "area_angstrom2": 68.1, "film_principal_strains": [0.0404, -0.0627], "angle_as_laid_between_film_shortest_in_plane_bond_and_face_shortest_repeat_degrees": 26.7, "k_mesh": [4, 3, 1], "electron_barrier_with_HSE06_edges_eV": 1.55, "ceramic_HSE06_gap_on_its_mesh_eV": 5.71, "barrier_range_over_the_middle_atoms_eV": 0.47, "barrier_definition": "The bulk's HSE06 conduction edge, lined up on the electrostatic potential at the slab's middle atoms, less the slab's r²SCAN+rVV10 Fermi level. The range is the span of those atoms' line-ups. That span is between single sites of a thin, relaxed slab, and isn't the mean's error. In 173 test designs the innermost atoms alone moved the mean by at most about 0.25 eV.", "bulk_HSE06_and_r2SCAN_edges_seconds_on_16_CPUs": 43, "structure_relaxed_by_PET_MAD": {"cell_angstrom": [[-6.321, 3.593, 0.0], [-6.321, -7.187, 0.0], [0.0, 0.0, 27.306]], "elements": ["O", "O", "O", "O", "O", "O", "Zr", "Zr", "Zr", "Zr", "Zr", "Zr", "O", "O", "O", "O", "O", "O", "O", "O", "O", "O", "O", "O", "Zr", "Zr", "Zr", "Zr", "Zr", "Zr", "O", "O", "O", "O", "O", "O", "O", "O", "O", "O", "O", "O", "Zr", "Zr", "Zr", "Zr", "Zr", "Zr", "O", "O", "O", "O", "O", "O", "Mo", "Mo", "Mo", "Mo", "Mo", "Mo", "Mo", "Mo", "Mo", "Mo", "Mo", "Mo", "Mo", "Mo", "Mo", "Mo", "Mo", "Mo", "Mo", "Mo", "Mo", "Mo", "Mo", "Mo", "Mo", "Mo", "Mo", "Mo", "Mo", "Mo", "Mo", "Mo", "Mo", "Mo", "Mo", "Mo", "Mo", "Mo", "Mo", "Mo"], "positions_angstrom": [[-7.342, -1.609, 5.5], [-7.342, -5.202, 5.5], [-7.342, 1.985, 5.5], [-10.836, -3.549, 5.751], [-4.515, 0.044, 5.751], [-4.515, -3.549, 5.751], [-5.489, -5.314, 6.36], [-5.489, 1.873, 6.36], [-5.489, -1.721, 6.36], [-8.568, -3.668, 6.455], [-2.247, -0.074, 6.455], [-8.568, -0.074, 6.455], [-9.403, -1.803, 7.049], [-9.403, -5.397, 7.049], [-3.082, -1.803, 7.049], [-6.687, -3.484, 7.276], [-0.366, 0.109, 7.276], [-6.687, 0.109, 7.276], [-5.256, -5.293, 8.438], [-5.256, 1.894, 8.438], [-5.256, -1.7, 8.438], [-8.82, -3.594, 8.737], [-2.499, 0.0, 8.737], [-8.82, 0.0, 8.737], [-9.674, -1.797, 9.327], [-3.353, 1.797, 9.327], [-3.353, -1.797, 9.327], [-6.514, -3.594, 9.327], [-0.192, 0.0, 9.327], [-6.514, -0.0, 9.327], [-7.384, -1.795, 10.016], [-7.391, -5.386, 9.931], [-7.356, 1.767, 9.979], [-10.958, -3.532, 10.177], [-4.653, 0.17, 10.194], [-4.62, -3.44, 10.287], [-9.584, -1.846, 11.451], [-9.503, -5.227, 11.468], [-3.032, -1.283, 11.422], [-6.873, -3.679, 11.788], [-0.415, 0.014, 11.694], [-6.639, -0.044, 11.757], [-7.599, -1.787, 12.367], [-7.657, -5.499, 12.306], [-7.537, 1.718, 12.333], [-10.775, -3.608, 12.221], [-4.512, -0.059, 12.248], [-4.559, -3.781, 12.362], [-5.378, -5.499, 13.17], [-5.346, 1.858, 12.915], [-5.3, -1.931, 12.84], [-9.056, -3.204, 13.55], [-2.885, 0.45, 13.605], [-8.924, 0.184, 12.898], [-19.249, -3.511, 15.251], [-16.726, -3.808, 15.303], [-14.185, -4.12, 15.108], [-18.099, -1.145, 15.03], [-20.494, -6.054, 15.226], [-17.988, -6.187, 15.036], [-15.41, -6.774, 14.985], [-15.35, -1.326, 14.992], [-19.18, -8.861, 15.11], [-23.045, -5.716, 15.045], [-19.889, -2.06, 17.326], [-17.335, -2.381, 17.337], [-14.789, -2.758, 17.36], [-12.282, -3.122, 17.289], [-21.161, -4.584, 17.306], [-18.613, -4.947, 17.372], [-16.079, -5.298, 17.312], [-22.424, -7.109, 17.298], [-19.854, -7.445, 17.321], [-17.325, -7.788, 17.269], [-19.24, -3.492, 19.583], [-16.712, -3.852, 19.583], [-14.183, -4.211, 19.583], [-17.976, -0.977, 19.583], [-20.504, -6.008, 19.583], [-17.976, -6.367, 19.583], [-15.448, -6.727, 19.583], [-15.448, -1.336, 19.583], [-19.24, -8.883, 19.583], [-23.033, -5.649, 19.583], [-19.872, -2.055, 21.806], [-17.344, -2.414, 21.806], [-14.815, -2.774, 21.806], [-12.287, -3.133, 21.806], [-21.136, -4.57, 21.806], [-18.608, -4.93, 21.806], [-16.08, -5.289, 21.806], [-22.401, -7.086, 21.806], [-19.872, -7.445, 21.806], [-17.344, -7.805, 21.806]]}, "structure_relaxed_by_DFT": {"cell_angstrom": [[-6.321, 3.593, 0.0], [-6.321, -7.187, 0.0], [0.0, 0.0, 27.306]], "elements": ["O", "O", "O", "O", "O", "O", "Zr", "Zr", "Zr", "Zr", "Zr", "Zr", "O", "O", "O", "O", "O", "O", "O", "O", "O", "O", "O", "O", "Zr", "Zr", "Zr", "Zr", "Zr", "Zr", "O", "O", "O", "O", "O", "O", "O", "O", "O", "O", "O", "O", "Zr", "Zr", "Zr", "Zr", "Zr", "Zr", "O", "O", "O", "O", "O", "O", "Mo", "Mo", "Mo", "Mo", "Mo", "Mo", "Mo", "Mo", "Mo", "Mo", "Mo", "Mo", "Mo", "Mo", "Mo", "Mo", "Mo", "Mo", "Mo", "Mo", "Mo", "Mo", "Mo", "Mo", "Mo", "Mo", "Mo", "Mo", "Mo", "Mo", "Mo", "Mo", "Mo", "Mo", "Mo", "Mo", "Mo", "Mo", "Mo", "Mo"], "positions_angstrom": [[-7.342, -1.609, 5.5], [-7.342, -5.202, 5.5], [-7.342, 1.985, 5.5], [-10.836, -3.549, 5.751], [-4.515, 0.044, 5.751], [-4.515, -3.549, 5.751], [-5.489, -5.314, 6.36], [-5.489, 1.873, 6.36], [-5.489, -1.721, 6.36], [-8.568, -3.668, 6.455], [-2.247, -0.074, 6.455], [-8.568, -0.074, 6.455], [-9.403, -1.803, 7.049], [-9.403, -5.397, 7.049], [-3.082, -1.803, 7.049], [-6.687, -3.484, 7.276], [-0.366, 0.109, 7.276], [-6.687, 0.109, 7.276], [-5.256, -5.293, 8.438], [-5.256, 1.894, 8.438], [-5.256, -1.7, 8.438], [-8.82, -3.594, 8.737], [-2.499, 0.0, 8.737], [-8.82, 0.0, 8.737], [-9.674, -1.797, 9.327], [-3.353, 1.797, 9.327], [-3.353, -1.797, 9.327], [-6.514, -3.594, 9.327], [-0.192, 0.0, 9.327], [-6.514, 0.0, 9.327], [-7.388, -1.789, 9.949], [-7.402, -5.385, 9.855], [-7.372, 1.764, 9.933], [-10.959, -3.538, 10.176], [-4.65, 0.151, 10.177], [-4.604, -3.46, 10.254], [-9.561, -1.846, 11.431], [-9.49, -5.23, 11.455], [-3.043, -1.313, 11.421], [-6.871, -3.69, 11.715], [-0.459, 0.018, 11.638], [-6.654, -0.045, 11.745], [-7.582, -1.821, 12.365], [-7.644, -5.506, 12.329], [-7.546, 1.719, 12.34], [-10.763, -3.6, 12.228], [-4.513, -0.05, 12.245], [-4.529, -3.773, 12.322], [-5.377, -5.477, 13.11], [-5.361, 1.874, 12.856], [-5.303, -1.933, 12.792], [-9.033, -3.218, 13.524], [-2.895, 0.485, 13.584], [-8.924, 0.173, 12.902], [-19.249, -3.536, 15.207], [-16.729, -3.836, 15.255], [-14.188, -4.118, 15.087], [-18.073, -1.146, 15.019], [-20.455, -6.07, 15.168], [-18.004, -6.204, 14.995], [-15.411, -6.787, 15.006], [-15.362, -1.369, 15.006], [-19.157, -8.876, 15.084], [-23.025, -5.756, 15.082], [-19.866, -2.08, 17.316], [-17.323, -2.399, 17.319], [-14.791, -2.778, 17.336], [-12.27, -3.139, 17.294], [-21.167, -4.597, 17.314], [-18.605, -4.95, 17.346], [-16.058, -5.303, 17.318], [-22.418, -7.108, 17.288], [-19.867, -7.464, 17.313], [-17.333, -7.799, 17.275], [-19.236, -3.503, 19.567], [-16.707, -3.863, 19.567], [-14.179, -4.222, 19.567], [-17.971, -0.988, 19.567], [-20.5, -6.019, 19.567], [-17.971, -6.378, 19.567], [-15.443, -6.737, 19.567], [-15.443, -1.347, 19.567], [-19.236, -8.894, 19.567], [-23.028, -5.659, 19.567], [-19.868, -2.066, 21.79], [-17.339, -2.425, 21.79], [-14.811, -2.785, 21.79], [-12.282, -3.144, 21.79], [-21.132, -4.581, 21.79], [-18.603, -4.941, 21.79], [-16.075, -5.3, 21.79], [-22.396, -7.097, 21.79], [-19.868, -7.456, 21.79], [-17.339, -7.816, 21.79]]}, "notes_on_the_results": {"warnings": ["The ceramic's top, from which the height is taken, is at its highest O, and 0.44 Å above the bare face's. Of the atoms in its outer 1 Å, 3 of 6 O have risen by 0.20 to 0.44 Å, 3 of 6 Zr have risen by 0.13 to 0.17 Å and 2 of 6 O have sunk by 0.12 to 0.24 Å. The rest have kept their heights within 0.1 Å."]}, "run_times": ["search of a film's placings with PET-MAD (94 atoms): 84 s on 16 vCPUs (AMD EPYC).", "r²SCAN+rVV10 relaxation of a slab, 5 runs (40 to 94 atoms): 31 to 228 s each on 16 vCPUs (AMD EPYC).", "r²SCAN+rVV10 levels of a slab (94 atoms): 54 s on 16 vCPUs (AMD EPYC)."]}